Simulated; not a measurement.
{"formula": "In2TeSe2", "space_group": "I4_1md", "property": "point defect", "of": {"defect": "Co on In's site"}, "method": {"name": "HSE06 supercell at one k-point, with the atoms held where r²SCAN+rVV10 left them after a search in PBEsol, and corrected for its size", "program": "VASP 6.6.1, with our DFT code for the band gap and the permittivities, and pydefect 0.10.1 for the correction", "known_error": "Twelve levels of V to Ni in five semiconductors, none an oxide or halide, lay 0.2 eV too near the valence band on average and up to 0.75."}, "notes": ["Charges from +2 to −4 were calculated, in a supercell of 50 atoms whose images lie 11.4 Å apart. There, at one mean-value k-point, away from Γ, VASP relaxed 41 defect structures with PBEsol, and then, with r²SCAN+rVV10, the best at each charge that the defect held. A relaxation stops, often at its first step in the second functional, once it is predicted to gain under 4 meV more in the first or 8 meV in the second, and that gain is counted. One that runs out of steps may have up to 50 meV left. The size correction (after Kumagai and Oba) uses a static permittivity of 7.5 to 9.4 by axis.", "An electron that might trap itself beside it wasn't sought.", "The remaining notes are on the crystal's structure and ground state.", "The gap in r²SCAN+rVV10 is typically 20 to 30% too narrow, by our tests.", "With spin–orbit coupling a gap in r²SCAN+rVV10 is usually too narrow, so it needn't be nearer the real one than the gap without."], "caution": "Some of these results are doubtful; see the notes after them.", "values": {"stable_charges": null, "transition_levels": null}, "structure": {"cell": {"a": 7.698, "c": 11.441}, "sites": [["In", "8b", 0, 0.2301, 0], ["Te", "4a", 0, 0, 0.5944], ["Se", "8b", 0, 0.2458, 0.2265]], "relaxed_in": "r²SCAN+rVV10", "starting_structure": "a calculated one, made by putting other elements into a structure from the Materials Project or the Crystallography Open Database and relaxing it with the learned potential PET-OMat"}, "ground_state": {"method": "r²SCAN+rVV10", "program": "our DFT code", "energy_above_hull_meV_per_atom": 9, "magnetic_order": "none"}, "notes_on_the_results": {"notes": ["VASP then ran HSE06 on five of the defect's structures and on the perfect cell, with the atoms held. Those are the states that were stable in r²SCAN or might become so, with any other spin that lay lowest in PBEsol but that neither of the two could hold, and the hybrid hasn't tested any other charge. The valence-band top is the perfect cell's highest level, moved by r²SCAN's step from its k-point to the true top, and the gap of 2.2 eV is HSE06's by our DFT code. These values leave out spin–orbit coupling, which narrows the ground state's gap by 0.16 eV.", "Its levels in HSE06 aren't settled, since not every run finished soundly.", "Counting from the valence-band top, the study from r²SCAN+rVV10's energies, in the same gap, has (0/−1) at 0.73 eV.", "These further numbers aren't settled. By HSE06's own states, at +2, 0, −1 and −2, (0/−1) lies 0.45 eV above the valence-band top."]}, "run_times": {"this_property": ["Our DFT code, r²SCAN single point, 2 runs (10 atoms): 5 s (3×3×3 k-mesh) and 22 s (5×5×5 k-mesh) on 4 vCPUs.", "Our DFT code, r²SCAN single point with band energies (10 atoms, 3×3×3 k-mesh, bands at 42 k-points): 10 s on 16 vCPUs (Intel Xeon).", "Our DFT code, r²SCAN single point with band energies, 2 runs (10 atoms): 6 s (3×3×3 k-mesh, bands at 3 k-points) and 13 s (75 k-points, bands at 4 k-points) on 4 vCPUs.", "Our DFT code, HSE06 single point with band energies (10 atoms, 3×3×3 k-mesh, bands at 1 k-point): 40 s on 16 vCPUs (Intel Xeon).", "Our DFT code, r²SCAN DFPT Γ-point phonons, permittivity and Born charges with their ground state (10 atoms, 75 k-points, further k-points of its own for the field's response): 46 s on 16 vCPUs (AMD EPYC).", "pydefect, finite-size charge corrections, 49 runs: 2 to 4 s each on 4 vCPUs, summing to 2.1 min.", "Its runs, timed or not, include those on the perfect crystal, and the semilocal search for the defect's structures."]}}